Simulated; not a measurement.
{"formula": "BaYAgSe3", "space_group": "P2_1/m", "property": "spin–orbit splittings at the band edges", "method": {"name": "r²SCAN with spin–orbit coupling", "program": "dft", "known_error": "In our tests on 11 semiconductors with no atom heavier than tellurium, r²SCAN's split-off energies were typically 5% under the measured ones (in Carrier and Wei, arXiv:cond-mat/0403409), while its gaps are usually too narrow, and its spin splittings have had only one test against measurement (Sakano et al., arXiv:1205.3005)."}, "notes": ["The bands, and so the gap, were made self-consistent with spin–orbit coupling, with no atom moved.", "The crystal has an inversion, which with time reversal keeps every level twofold, so no band's spins are split.", "Coordinates of k are in the reciprocal axes of the conventional cell.", "The remaining notes are on the crystal's structure and ground state.", "r²SCAN+rVV10 puts Cu's and Ag's filled d levels too high, so such a compound's gap is typically 0.6 to 1.1 eV too narrow, and can close."], "structure": {"cell": {"a": 8.602, "b": 4.232, "c": 9.459, "beta": 105.95}, "sites": [["Ag", "2e", 0.0858, 0.25, 0.0883], ["Ba", "2e", 0.207, 0.25, 0.7493], ["Y", "2e", 0.6787, 0.25, 0.6587], ["Se", "2e", 0.1033, 0.25, 0.3721], ["Se", "2e", 0.5503, 0.25, 0.3448], ["Se", "2e", 0.7471, 0.25, 0.9718]], "relaxed_in": "r²SCAN+rVV10", "starting_structure": "a calculated one from the Alexandria database"}, "values": {"r²SCAN_gap_without_the_coupling_eV": 1.25, "r²SCAN_gap_with_the_coupling_eV": 1.22, "valence_top_at": "Γ", "conduction_bottom_at": "zone-boundary point k = (0, 0, 0.5)", "valence_spin_splitting_meV": 0, "valence_spin_splitting_coefficient_α_eV_Å": 0, "conduction_spin_splitting_meV": 0, "conduction_spin_splitting_coefficient_α_eV_Å": 0}, "ground_state": {"method": "r²SCAN+rVV10", "program": "dft", "energy_above_hull_meV_per_atom": 8, "magnetic_order": "none"}, "notes_on_the_results": {"notes": ["Without the coupling, neither edge is a threefold level that lies clear of the other bands, so no split-off energy is given.", "The remaining notes are on the crystal's structure and ground state.", "The crystal lies 8 meV per atom above another structure of this formula, a measured one (COD 1509225) in space group Cmcm."]}, "run_times": {"this_property": ["r²SCAN single point, 2 runs (12 atoms): 13 s (32 k-points) and 28 s (120 k-points) on 4 vCPUs (AMD EPYC).", "r²SCAN single point with band energies (12 atoms, 32 k-points, bands at 72 k-points): 13 s on 16 vCPUs (AMD EPYC).", "r²SCAN single point with band energies (12 atoms, 32 k-points, bands at 13 k-points): 17 s on 4 vCPUs (AMD EPYC).", "r²SCAN+SOC single point with band energies (12 atoms, 32 k-points, with a search for the band edges over many further k-points): 20 s on 16 vCPUs (AMD EPYC).", "Together these used 13 vCPU-minutes."]}}